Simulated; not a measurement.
{"material": "amorphous Ga₀.₉Sr₀.₁O₁.₄₅ on GaN", "family": "amorphous insulators on GaN and silicon carbide", "design": {"channel": "GaN", "host": "Ga", "guest": "Sr", "share": 0.1, "nitrogen": 0}, "what": "one periodic stack of amorphous Ga₀.₉Sr₀.₁O₁.₄₅ and GaN(0001), with two interfaces", "formula": "Ga166Sr5H18N120O83", "method": "Quenched from the melt with the learned potential PET-MAD, and partly relaxed in r²SCAN with the channel's inner planes held. The barriers use this stack's line-up, HSE06 edges for the channel, and dielectric-dependent PBE0 edges for the vibrating glass. The channel is two mirrored halves, whose backs are capped with hydrogen and face each other across a gap.", "check_against_measurements": {"summary": "Barriers for holes were compared with 18 photoemission values from three groups, mostly of simple oxides on GaN. A change of insulator within one group's values was 0.63 eV off, against 1.03 eV for predicting no change, but among the metal oxides alone it was hardly better than predicting no change. Barriers for electrons failed the same check (1.6 eV off, no better than no change), and oxynitrides, the interface's own dipole and the other properties are unchecked.", "properties": {"barrier for holes": {"bar": "missed, with an error in a change of 0.63 eV, where 0.5 was allowed and predicting no change gives 1.03", "least_change_taken_as_resolved": "0.65 eV"}}, "failed": {"barrier for electrons": "an error in a change of 1.63 eV, against a bar of 0.50 and 1.60 for predicting no change"}}, "known_limit": "Against 12 measured cases on GaN and SiC, ten of this method's conduction edges were within about 0.8 eV, as often high as low. MgO's was about 3 eV too low, and that of an oxide of Al and Ti 1.5 eV too high. So a change in the barrier for electrons between insulators was no better than predicting none.", "caveats": ["By our own rule, a cell is partly crystallised if its cations' strongest Bragg peak is over half a perfect crystal's. Glassy ones have 0.15 to 0.4 of it, and some lie between.", "The hybrid's gaps of these glasses can miss those of real films by about 2 eV either way. Silica's is 9.9 eV against a measured 8.9 (Afanas'ev and Stesmans, 2000), and MgO's barriers on GaN are 2.3 eV for holes and 0.1 for electrons, against a measured 1.2 and 2.8 (Supardan and colleagues, 2019)."], "against_photoemission": "This very pair wasn't compared. In the check's Ga₂O₃ on GaN, the insulator's conduction edge over the channel's valence edge is 0.38 eV below one group's measured value, and the barrier for holes is within 0.1 eV of one group's measured value. This design may miss by another amount.", "quench_ps": 13.8, "partly_crystallised": false, "strongest_bragg_peak_of_the_cations": 0.195, "barriers_ev": {"electrons": 0.634, "holes": 1.098}, "r2scan_gap_at_one_k_point_ev": 2.158, "largest_force_left_ev_angstrom": 0.068, "structure_from_learned_potential": {"lattice_angstrom": [[9.567, 5.524, 0.0], [-9.567, 5.524, 0.0], [0.0, 0.0, 47.913]], "sites_fractional": [["Ga", 0.0027, 0.5041, 0.5864], ["Ga", 0.1714, 0.8348, 0.585], ["Ga", 0.0076, 0.0079, 0.585], ["Ga", 0.1651, 0.3362, 0.5856], ["Ga", 0.3344, 0.6687, 0.5859], ["Ga", 0.3371, 0.1732, 0.5852], ["Ga", 0.5013, 0.5046, 0.5847], ["Ga", 0.666, 0.8305, 0.5844], ["Ga", 0.5019, 0.0029, 0.5881], ["Ga", 0.6715, 0.3406, 0.5847], ["Ga", 0.8393, 0.6758, 0.5844], ["Ga", 0.8329, 0.1687, 0.5862], ["N", 0.1687, 0.6669, 0.5721], ["N", 0.3379, 0.0052, 0.5733], ["N", 0.1714, 0.1725, 0.5714], ["N", 0.3334, 0.5025, 0.5721], ["N", 0.5001, 0.8365, 0.5724], ["N", 0.5034, 0.3381, 0.5719], ["N", 0.6699, 0.6677, 0.5713], ["N", 0.8357, 0.0006, 0.5728], ["N", 0.6652, 0.1697, 0.5727], ["N", 0.8389, 0.5069, 0.5722], ["N", 0.0062, 0.8403, 0.5716], ["N", 0.9977, 0.3365, 0.5724], ["Ga", 0.1668, 0.6661, 0.5315], ["Ga", 0.3347, 0.001, 0.532], ["Ga", 0.1674, 0.1675, 0.5312], ["Ga", 0.333, 0.5002, 0.5315], ["Ga", 0.4995, 0.8339, 0.5318], ["Ga", 0.5004, 0.3339, 0.5313], ["Ga", 0.6671, 0.6666, 0.5309], ["Ga", 0.834, 0.0003, 0.5318], ["Ga", 0.666, 0.1665, 0.532], ["Ga", 0.8345, 0.5008, 0.5315], ["Ga", 0.001, 0.8345, 0.5312], ["Ga", 0.9995, 0.3338, 0.5318], ["N", 0.0, 0.5, 0.518], ["N", 0.1667, 0.8333, 0.518], ["N", 0.0, 0.0, 0.518], ["N", 0.1667, 0.3333, 0.518], ["N", 0.3333, 0.6667, 0.518], ["N", 0.3333, 0.1667, 0.518], ["N", 0.5, 0.5, 0.518], ["N", 0.6667, 0.8333, 0.518], ["N", 0.5, 0.0, 0.518], ["N", 0.6667, 0.3333, 0.518], ["N", 0.8333, 0.6667, 0.518], ["N", 0.8333, 0.1667, 0.518], ["Ga", 0.0, 0.5, 0.4772], ["Ga", 0.1667, 0.8333, 0.4772], ["Ga", 0.0, 0.0, 0.4772], ["Ga", 0.1667, 0.3333, 0.4772], ["Ga", 0.3333, 0.6667, 0.4772], ["Ga", 0.3333, 0.1667, 0.4772], ["Ga", 0.5, 0.5, 0.4772], ["Ga", 0.6667, 0.8333, 0.4772], ["Ga", 0.5, 0.0, 0.4772], ["Ga", 0.6667, 0.3333, 0.4772], ["Ga", 0.8333, 0.6667, 0.4772], ["Ga", 0.8333, 0.1667, 0.4772], ["N", 0.1667, 0.6667, 0.4638], ["N", 0.3333, 1.0, 0.4638], ["N", 0.1667, 0.1667, 0.4638], ["N", 0.3333, 0.5, 0.4638], ["N", 0.5, 0.8333, 0.4638], ["N", 0.5, 0.3333, 0.4638], ["N", 0.6667, 0.6667, 0.4638], ["N", 0.8333, 1.0, 0.4638], ["N", 0.6667, 0.1667, 0.4638], ["N", 0.8333, 0.5, 0.4638], ["N", 0.0, 0.8333, 0.4638], ["N", 1.0, 0.3333, 0.4638], ["Ga", 0.1667, 0.6667, 0.423], ["Ga", 0.3333, 1.0, 0.423], ["Ga", 0.1667, 0.1667, 0.423], ["Ga", 0.3333, 0.5, 0.423], ["Ga", 0.5, 0.8333, 0.423], ["Ga", 0.5, 0.3333, 0.423], ["Ga", 0.6667, 0.6667, 0.423], ["Ga", 0.8333, 1.0, 0.423], ["Ga", 0.6667, 0.1667, 0.423], ["Ga", 0.8333, 0.5, 0.423], ["Ga", 0.0, 0.8333, 0.423], ["Ga", 1.0, 0.3333, 0.423], ["N", 0.0, 0.5, 0.4096], ["N", 0.1667, 0.8333, 0.4096], ["N", 0.0, 0.0, 0.4096], ["N", 0.1667, 0.3333, 0.4096], ["N", 0.3333, 0.6667, 0.4096], ["N", 0.3333, 0.1667, 0.4096], ["N", 0.5, 0.5, 0.4096], ["N", 0.6667, 0.8333, 0.4096], ["N", 0.5, 0.0, 0.4096], ["N", 0.6667, 0.3333, 0.4096], ["N", 0.8333, 0.6667, 0.4096], ["N", 0.8333, 0.1667, 0.4096], ["Ga", 0.0, 0.5, 0.3688], ["Ga", 0.1667, 0.8333, 0.3688], ["Ga", 0.0, 0.0, 0.3688], ["Ga", 0.1667, 0.3333, 0.3688], ["Ga", 0.3333, 0.6667, 0.3688], ["Ga", 0.3333, 0.1667, 0.3688], ["Ga", 0.5, 0.5, 0.3688], ["Ga", 0.6667, 0.8333, 0.3688], ["Ga", 0.5, 0.0, 0.3688], ["Ga", 0.6667, 0.3333, 0.3688], ["Ga", 0.8333, 0.6667, 0.3688], ["Ga", 0.8333, 0.1667, 0.3688], ["N", 0.1667, 0.6667, 0.3554], ["N", 0.3333, 1.0, 0.3554], ["N", 0.1667, 0.1667, 0.3554], ["N", 0.3333, 0.5, 0.3554], ["N", 0.5, 0.8333, 0.3554], ["N", 0.5, 0.3333, 0.3554], ["N", 0.6667, 0.6667, 0.3554], ["N", 0.8333, 1.0, 0.3554], ["N", 0.6667, 0.1667, 0.3554], ["N", 0.8333, 0.5, 0.3554], ["N", 0.0, 0.8333, 0.3554], ["N", 1.0, 0.3333, 0.3554], ["H", 0.3333, 1.0, 0.3341], ["H", 0.1667, 0.1667, 0.3341], ["H", 0.3333, 0.5, 0.3341], ["H", 0.5, 0.8333, 0.3341], ["H", 0.6667, 0.6667, 0.3341], ["H", 0.6667, 0.1667, 0.3341], ["H", 0.8333, 0.5, 0.3341], ["H", 0.0, 0.8333, 0.3341], ["H", 1.0, 0.3333, 0.3341], ["Ga", 1.0, 0.4937, 0.0014], ["Ga", 0.1553, 0.8198, 0.9969], ["Ga", 0.0014, 0.9992, 0.9994], ["Ga", 0.1641, 0.3249, 0.0008], ["Ga", 0.3325, 0.6682, 0.9993], ["Ga", 0.3328, 0.1633, 0.0005], ["Ga", 0.4994, 0.4957, 0.0065], ["Ga", 0.6662, 0.8313, 0.0036], ["Ga", 0.4999, 0.9959, 0.9975], ["Ga", 0.6683, 0.3301, 0.9978], ["Ga", 0.8234, 0.6594, 0.9987], ["Ga", 0.8304, 0.1618, 0.0028], ["N", 0.1639, 0.6633, 0.0134], ["N", 0.3273, 0.9893, 0.0106], ["N", 0.167, 0.1622, 0.0146], ["N", 0.3313, 0.4977, 0.0123], ["N", 0.4981, 0.8319, 0.0139], ["N", 0.5029, 0.3307, 0.0139], ["N", 0.6633, 0.6633, 0.0153], ["N", 0.8362, 0.9977, 0.0146], ["N", 0.6626, 0.1635, 0.0134], ["N", 0.8331, 0.498, 0.0125], ["N", 0.993, 0.8263, 0.0118], ["N", 0.9994, 0.3281, 0.0146], ["Ga", 0.1662, 0.6672, 0.0539], ["Ga", 0.3323, 0.9973, 0.0528], ["Ga", 0.1665, 0.1657, 0.0545], ["Ga", 0.3317, 0.5002, 0.0545], ["Ga", 0.4992, 0.8339, 0.0542], ["Ga", 0.5008, 0.3314, 0.0548], ["Ga", 0.668, 0.6674, 0.0557], ["Ga", 0.8351, 0.0004, 0.0549], ["Ga", 0.6654, 0.1662, 0.0539], ["Ga", 0.8329, 0.4997, 0.0535], ["Ga", 0.9995, 0.8325, 0.0532], ["Ga", 1.0, 0.3328, 0.0548], ["N", 0.0, 0.5, 0.0676], ["N", 0.1667, 0.8333, 0.0676], ["N", 0.0, 0.0, 0.0676], ["N", 0.1667, 0.3333, 0.0676], ["N", 0.3333, 0.6667, 0.0676], ["N", 0.3333, 0.1667, 0.0676], ["N", 0.5, 0.5, 0.0676], ["N", 0.6667, 0.8333, 0.0676], ["N", 0.5, 0.0, 0.0676], ["N", 0.6667, 0.3333, 0.0676], ["N", 0.8333, 0.6667, 0.0676], ["N", 0.8333, 0.1667, 0.0676], ["Ga", 0.0, 0.5, 0.1084], ["Ga", 0.1667, 0.8333, 0.1084], ["Ga", 0.0, 0.0, 0.1084], ["Ga", 0.1667, 0.3333, 0.1084], ["Ga", 0.3333, 0.6667, 0.1084], ["Ga", 0.3333, 0.1667, 0.1084], ["Ga", 0.5, 0.5, 0.1084], ["Ga", 0.6667, 0.8333, 0.1084], ["Ga", 0.5, 0.0, 0.1084], ["Ga", 0.6667, 0.3333, 0.1084], ["Ga", 0.8333, 0.6667, 0.1084], ["Ga", 0.8333, 0.1667, 0.1084], ["N", 0.1667, 0.6667, 0.1218], ["N", 0.3333, 1.0, 0.1218], ["N", 0.1667, 0.1667, 0.1218], ["N", 0.3333, 0.5, 0.1218], ["N", 0.5, 0.8333, 0.1218], ["N", 0.5, 0.3333, 0.1218], ["N", 0.6667, 0.6667, 0.1218], ["N", 0.8333, 1.0, 0.1218], ["N", 0.6667, 0.1667, 0.1218], ["N", 0.8333, 0.5, 0.1218], ["N", 0.0, 0.8333, 0.1218], ["N", 1.0, 0.3333, 0.1218], ["Ga", 0.1667, 0.6667, 0.1626], ["Ga", 0.3333, 1.0, 0.1626], ["Ga", 0.1667, 0.1667, 0.1626], ["Ga", 0.3333, 0.5, 0.1626], ["Ga", 0.5, 0.8333, 0.1626], ["Ga", 0.5, 0.3333, 0.1626], ["Ga", 0.6667, 0.6667, 0.1626], ["Ga", 0.8333, 1.0, 0.1626], ["Ga", 0.6667, 0.1667, 0.1626], ["Ga", 0.8333, 0.5, 0.1626], ["Ga", 0.0, 0.8333, 0.1626], ["Ga", 1.0, 0.3333, 0.1626], ["N", 0.0, 0.5, 0.176], ["N", 0.1667, 0.8333, 0.176], ["N", 0.0, 0.0, 0.176], ["N", 0.1667, 0.3333, 0.176], ["N", 0.3333, 0.6667, 0.176], ["N", 0.3333, 0.1667, 0.176], ["N", 0.5, 0.5, 0.176], ["N", 0.6667, 0.8333, 0.176], ["N", 0.5, 0.0, 0.176], ["N", 0.6667, 0.3333, 0.176], ["N", 0.8333, 0.6667, 0.176], ["N", 0.8333, 0.1667, 0.176], ["Ga", 0.0, 0.5, 0.2168], ["Ga", 0.1667, 0.8333, 0.2168], ["Ga", 0.0, 0.0, 0.2168], ["Ga", 0.1667, 0.3333, 0.2168], ["Ga", 0.3333, 0.6667, 0.2168], ["Ga", 0.3333, 0.1667, 0.2168], ["Ga", 0.5, 0.5, 0.2168], ["Ga", 0.6667, 0.8333, 0.2168], ["Ga", 0.5, 0.0, 0.2168], ["Ga", 0.6667, 0.3333, 0.2168], ["Ga", 0.8333, 0.6667, 0.2168], ["Ga", 0.8333, 0.1667, 0.2168], ["N", 0.1667, 0.6667, 0.2302], ["N", 0.3333, 1.0, 0.2302], ["N", 0.1667, 0.1667, 0.2302], ["N", 0.3333, 0.5, 0.2302], ["N", 0.5, 0.8333, 0.2302], ["N", 0.5, 0.3333, 0.2302], ["N", 0.6667, 0.6667, 0.2302], ["N", 0.8333, 1.0, 0.2302], ["N", 0.6667, 0.1667, 0.2302], ["N", 0.8333, 0.5, 0.2302], ["N", 0.0, 0.8333, 0.2302], ["N", 1.0, 0.3333, 0.2302], ["H", 0.3333, 1.0, 0.2515], ["H", 0.1667, 0.1667, 0.2515], ["H", 0.3333, 0.5, 0.2515], ["H", 0.5, 0.8333, 0.2515], ["H", 0.6667, 0.6667, 0.2515], ["H", 0.6667, 0.1667, 0.2515], ["H", 0.8333, 0.5, 0.2515], ["H", 0.0, 0.8333, 0.2515], ["H", 1.0, 0.3333, 0.2515], ["O", 0.3388, 0.6589, 0.7901], ["O", 0.6384, 0.9666, 0.7216], ["O", 0.1192, 0.0983, 0.8008], ["O", 0.673, 0.3321, 0.96], ["Ga", 0.5726, 0.1211, 0.8647], ["Ga", 0.4464, 0.5796, 0.7824], ["Ga", 0.0073, 0.0067, 0.8339], ["O", 0.1368, 0.7887, 0.8824], ["Ga", 0.635, 0.3935, 0.7455], ["Ga", 0.4848, 0.6628, 0.6437], ["Ga", 0.3701, 0.0907, 0.8172], ["O", 0.5608, 0.1746, 0.8272], ["Ga", 0.1865, 0.1939, 0.6395], ["Ga", 0.2484, 0.2888, 0.8059], ["Ga", 0.6662, 0.218, 0.7949], ["O", 0.9677, 0.2875, 0.9116], ["O", 0.6304, 0.7374, 0.8678], ["Ga", 0.4689, 0.6128, 0.8509], ["O", 0.9259, 0.1158, 0.834], ["O", 0.904, 0.2466, 0.7171], ["Ga", 0.5726, 0.4145, 0.8176], ["O", 0.6418, 0.8072, 0.6225], ["O", 0.8118, 0.0079, 0.6685], ["Ga", 0.8397, 0.5311, 0.6394], ["Ga", 0.8897, 0.7256, 0.6928], ["Ga", 0.738, 0.4886, 0.9384], ["Sr", 0.8217, 0.6774, 0.8729], ["O", 0.4043, 0.0864, 0.8788], ["O", 0.35, 0.1946, 0.9637], ["O", 0.7084, 0.9204, 0.9162], ["Ga", 0.0392, 0.8537, 0.6373], ["O", 0.4404, 0.5681, 0.6763], ["O", 0.3115, 0.6492, 0.8503], ["Ga", 0.4503, 0.4512, 0.9068], ["O", 0.2364, 0.9322, 0.8332], ["O", 0.2927, 0.9076, 0.7303], ["Ga", 0.3795, 0.6828, 0.9293], ["O", 0.6766, 0.1067, 0.7695], ["O", 0.1376, 0.4893, 0.674], ["O", 0.0855, 0.7625, 0.9582], ["Ga", 0.1702, 0.6212, 0.6476], ["Ga", 0.6869, 0.978, 0.6394], ["Sr", 0.1283, 0.2955, 0.8756], ["O", 0.6209, 0.3551, 0.7836], ["Ga", 0.2266, 0.9698, 0.758], ["Ga", 0.4191, 0.9243, 0.6599], ["O", 0.6831, 0.2318, 0.8937], ["Ga", 0.2905, 0.2949, 0.7397], ["O", 0.5503, 0.3597, 0.6745], ["O", 0.679, 0.8447, 0.9659], ["O", 0.7365, 0.4871, 0.8372], ["O", 0.0505, 0.8759, 0.6751], ["O", 0.0138, 0.4669, 0.9635], ["Ga", 0.0755, 0.6108, 0.9375], ["O", 0.0832, 0.802, 0.7754], ["O", 0.6114, 0.9876, 0.8559], ["O", 0.1712, 0.1007, 0.7455], ["O", 0.3517, 0.2104, 0.6241], ["O", 0.6797, 0.387, 0.6227], ["Ga", 0.4968, 0.2196, 0.6981], ["Ga", 0.213, 0.9833, 0.8782], ["Ga", 0.8889, 0.4637, 0.8331], ["O", 0.0262, 0.5078, 0.7556], ["Ga", 0.201, 0.1712, 0.9431], ["O", 0.456, 0.3137, 0.7285], ["O", 0.1723, 0.8199, 0.623], ["O", 0.899, 0.5223, 0.9182], ["O", 0.54, 0.8501, 0.6675], ["O", 0.5315, 0.0074, 0.9593], ["O", 0.7595, 0.7724, 0.7071], ["O", 0.8701, 0.6999, 0.6231], ["O", 0.5149, 0.5536, 0.8166], ["Ga", 0.7024, 0.749, 0.9364], ["O", 0.3874, 0.4575, 0.8718], ["O", 0.2126, 0.3926, 0.7241], ["Ga", 0.7427, 0.7399, 0.7462], ["O", 0.3887, 0.045, 0.6823], ["O", 0.8506, 0.3221, 0.8079], ["O", 0.3271, 0.6582, 0.6251], ["O", 0.1151, 0.0673, 0.8652], ["O", 0.7463, 0.626, 0.9627], ["Ga", 0.5121, 0.3668, 0.6394], ["Sr", 0.954, 0.2587, 0.6639], ["Ga", 0.0815, 0.7973, 0.8147], ["O", 0.1854, 0.013, 0.9186], ["Ga", 0.2561, 0.7217, 0.8807], ["O", 0.0104, 0.2314, 0.7703], ["O", 0.2812, 0.3002, 0.9152], ["O", 0.3111, 0.6909, 0.9627], ["Ga", 0.7314, 0.1506, 0.7324], ["O", 0.0539, 0.017, 0.6234], ["O", 0.2505, 0.776, 0.6719], ["Ga", 0.0322, 0.875, 0.9366], ["O", 0.5643, 0.6881, 0.7559], ["O", 0.4304, 0.8101, 0.8999], ["O", 0.5064, 0.6188, 0.9286], ["Sr", 0.4823, 0.1599, 0.9271], ["O", 0.1432, 0.2939, 0.9628], ["O", 0.0229, 0.7471, 0.719], ["Ga", 0.0427, 0.3675, 0.74], ["O", 0.1354, 0.3096, 0.6226], ["Ga", 0.1937, 0.8654, 0.6975], ["Ga", 0.2648, 0.4372, 0.6845], ["Ga", 0.8664, 0.361, 0.8958], ["O", 0.6192, 0.4606, 0.9094], ["O", 0.5169, 0.9951, 0.6269], ["O", 0.0356, 0.009, 0.9613], ["Ga", 0.6847, 0.9997, 0.9476], ["O", 0.1546, 0.3839, 0.8193], ["O", 0.9413, 0.8185, 0.8302], ["O", 0.3391, 0.3869, 0.7743], ["O", 0.1941, 0.249, 0.6752], ["O", 0.8348, 0.1544, 0.964], ["Ga", 0.2081, 0.5809, 0.8173], ["O", 0.8067, 0.148, 0.6233], ["O", 0.3778, 0.0444, 0.781], ["Sr", 0.4636, 0.8726, 0.7581], ["O", 0.8528, 0.5665, 0.6756], ["O", 0.1954, 0.5958, 0.9123], ["O", 0.9637, 0.4319, 0.8637], ["Ga", 0.9637, 0.2448, 0.8077], ["O", 0.6496, 0.261, 0.723], ["O", 0.0588, 0.6159, 0.8189], ["O", 0.5025, 0.515, 0.6233], ["O", 0.9963, 0.5168, 0.6264], ["O", 0.7791, 0.5836, 0.7477], ["O", 0.8634, 0.8969, 0.7643], ["Ga", 0.612, 0.8805, 0.8831], ["Ga", 0.6907, 0.8909, 0.6942], ["Ga", 0.9833, 0.6433, 0.7507], ["O", 0.8648, 0.7819, 0.9186], ["Ga", 0.0127, 0.0625, 0.7667], ["Ga", 0.994, 0.3015, 0.9482], ["O", 0.386, 0.2683, 0.8234]]}, "structure_after_r2scan": {"lattice_angstrom": [[9.567, 5.524, 0.0], [-9.567, 5.524, 0.0], [0.0, 0.0, 47.913]], "sites_fractional": [["Ga", 0.0027, 0.5049, 0.5863], ["Ga", 0.1747, 0.8402, 0.5851], ["Ga", 0.0069, 0.0084, 0.5851], ["Ga", 0.1656, 0.3366, 0.5858], ["Ga", 0.3332, 0.6687, 0.5862], ["Ga", 0.3378, 0.1738, 0.5847], ["Ga", 0.5017, 0.505, 0.5851], ["Ga", 0.6652, 0.8304, 0.5846], ["Ga", 0.5019, 0.0038, 0.5871], ["Ga", 0.6718, 0.3418, 0.5845], ["Ga", 0.8409, 0.6768, 0.5842], ["Ga", 0.8324, 0.1679, 0.5867], ["N", 0.1687, 0.6696, 0.5725], ["N", 0.3399, 0.0078, 0.5724], ["N", 0.1712, 0.173, 0.5714], ["N", 0.334, 0.5034, 0.5723], ["N", 0.4992, 0.836, 0.5724], ["N", 0.504, 0.3396, 0.5717], ["N", 0.6704, 0.6681, 0.5716], ["N", 0.835, 0.0004, 0.5729], ["N", 0.6666, 0.1712, 0.5728], ["N", 0.8397, 0.5078, 0.572], ["N", 0.0076, 0.8421, 0.5716], ["N", 0.9977, 0.3366, 0.5728], ["Ga", 0.1669, 0.6667, 0.5317], ["Ga", 0.3349, 0.0013, 0.5316], ["Ga", 0.1673, 0.1676, 0.5312], ["Ga", 0.3331, 0.5003, 0.5317], ["Ga", 0.4993, 0.8337, 0.5317], ["Ga", 0.5005, 0.3342, 0.5313], ["Ga", 0.6671, 0.6667, 0.5311], ["Ga", 0.8338, 0.0002, 0.5318], ["Ga", 0.6663, 0.1667, 0.532], ["Ga", 0.8347, 0.501, 0.5314], ["Ga", 0.0013, 0.8349, 0.5312], ["Ga", 0.9994, 0.3337, 0.532], ["N", 0.0, 0.5, 0.518], ["N", 0.1667, 0.8333, 0.518], ["N", 0.0, 0.0, 0.518], ["N", 0.1667, 0.3333, 0.518], ["N", 0.3333, 0.6667, 0.518], ["N", 0.3333, 0.1667, 0.518], ["N", 0.5, 0.5, 0.518], ["N", 0.6667, 0.8333, 0.518], ["N", 0.5, 0.0, 0.518], ["N", 0.6667, 0.3333, 0.518], ["N", 0.8333, 0.6667, 0.518], ["N", 0.8333, 0.1667, 0.518], ["Ga", 0.0, 0.5, 0.4772], ["Ga", 0.1667, 0.8333, 0.4772], ["Ga", 0.0, 0.0, 0.4772], ["Ga", 0.1667, 0.3333, 0.4772], ["Ga", 0.3333, 0.6667, 0.4772], ["Ga", 0.3333, 0.1667, 0.4772], ["Ga", 0.5, 0.5, 0.4772], ["Ga", 0.6667, 0.8333, 0.4772], ["Ga", 0.5, 0.0, 0.4772], ["Ga", 0.6667, 0.3333, 0.4772], ["Ga", 0.8333, 0.6667, 0.4772], ["Ga", 0.8333, 0.1667, 0.4772], ["N", 0.1667, 0.6667, 0.4638], ["N", 0.3333, 1.0, 0.4638], ["N", 0.1667, 0.1667, 0.4638], ["N", 0.3333, 0.5, 0.4638], ["N", 0.5, 0.8333, 0.4638], ["N", 0.5, 0.3333, 0.4638], ["N", 0.6667, 0.6667, 0.4638], ["N", 0.8333, 1.0, 0.4638], ["N", 0.6667, 0.1667, 0.4638], ["N", 0.8333, 0.5, 0.4638], ["N", 0.0, 0.8333, 0.4638], ["N", 1.0, 0.3333, 0.4638], ["Ga", 0.1667, 0.6667, 0.423], ["Ga", 0.3333, 1.0, 0.423], ["Ga", 0.1667, 0.1667, 0.423], ["Ga", 0.3333, 0.5, 0.423], ["Ga", 0.5, 0.8333, 0.423], ["Ga", 0.5, 0.3333, 0.423], ["Ga", 0.6667, 0.6667, 0.423], ["Ga", 0.8333, 1.0, 0.423], ["Ga", 0.6667, 0.1667, 0.423], ["Ga", 0.8333, 0.5, 0.423], ["Ga", 0.0, 0.8333, 0.423], ["Ga", 1.0, 0.3333, 0.423], ["N", 0.0, 0.5, 0.4096], ["N", 0.1667, 0.8333, 0.4096], ["N", 0.0, 0.0, 0.4096], ["N", 0.1667, 0.3333, 0.4096], ["N", 0.3333, 0.6667, 0.4096], ["N", 0.3333, 0.1667, 0.4096], ["N", 0.5, 0.5, 0.4096], ["N", 0.6667, 0.8333, 0.4096], ["N", 0.5, 0.0, 0.4096], ["N", 0.6667, 0.3333, 0.4096], ["N", 0.8333, 0.6667, 0.4096], ["N", 0.8333, 0.1667, 0.4096], ["Ga", 0.0, 0.5, 0.3688], ["Ga", 0.1667, 0.8333, 0.3688], ["Ga", 0.0, 0.0, 0.3688], ["Ga", 0.1667, 0.3333, 0.3688], ["Ga", 0.3333, 0.6667, 0.3688], ["Ga", 0.3333, 0.1667, 0.3688], ["Ga", 0.5, 0.5, 0.3688], ["Ga", 0.6667, 0.8333, 0.3688], ["Ga", 0.5, 0.0, 0.3688], ["Ga", 0.6667, 0.3333, 0.3688], ["Ga", 0.8333, 0.6667, 0.3688], ["Ga", 0.8333, 0.1667, 0.3688], ["N", 0.1667, 0.6667, 0.3554], ["N", 0.3333, 1.0, 0.3554], ["N", 0.1667, 0.1667, 0.3554], ["N", 0.3333, 0.5, 0.3554], ["N", 0.5, 0.8333, 0.3554], ["N", 0.5, 0.3333, 0.3554], ["N", 0.6667, 0.6667, 0.3554], ["N", 0.8333, 1.0, 0.3554], ["N", 0.6667, 0.1667, 0.3554], ["N", 0.8333, 0.5, 0.3554], ["N", 0.0, 0.8333, 0.3554], ["N", 1.0, 0.3333, 0.3554], ["H", 0.3333, 1.0, 0.3341], ["H", 0.1667, 0.1667, 0.3341], ["H", 0.3333, 0.5, 0.3341], ["H", 0.5, 0.8333, 0.3341], ["H", 0.6667, 0.6667, 0.3341], ["H", 0.6667, 0.1667, 0.3341], ["H", 0.8333, 0.5, 0.3341], ["H", 0.0, 0.8333, 0.3341], ["H", 1.0, 0.3333, 0.3341], ["Ga", 0.9991, 0.493, 0.0011], ["Ga", 0.1538, 0.8182, 0.9967], ["Ga", 0.0004, 0.9981, 0.9994], ["Ga", 0.1631, 0.324, 0.0007], ["Ga", 0.3319, 0.6677, 0.9992], ["Ga", 0.3319, 0.1625, 0.0004], ["Ga", 0.4994, 0.4954, 0.0058], ["Ga", 0.6656, 0.8305, 0.0034], ["Ga", 0.499, 0.9947, 0.9974], ["Ga", 0.6668, 0.3286, 0.9978], ["Ga", 0.8219, 0.6578, 0.9985], ["Ga", 0.8294, 0.1609, 0.0024], ["N", 0.1629, 0.6624, 0.0134], ["N", 0.3265, 0.9883, 0.0106], ["N", 0.166, 0.1613, 0.0145], ["N", 0.3308, 0.4969, 0.0122], ["N", 0.4979, 0.8313, 0.0139], ["N", 0.5018, 0.3299, 0.0138], ["N", 0.663, 0.6629, 0.0152], ["N", 0.8356, 0.9973, 0.0146], ["N", 0.662, 0.1626, 0.0134], ["N", 0.832, 0.4968, 0.0124], ["N", 0.9922, 0.8251, 0.0117], ["N", 0.9985, 0.3274, 0.0144], ["Ga", 0.166, 0.6671, 0.0538], ["Ga", 0.3322, 0.997, 0.0527], ["Ga", 0.1663, 0.1656, 0.0544], ["Ga", 0.3318, 0.5001, 0.0543], ["Ga", 0.4992, 0.8339, 0.0541], ["Ga", 0.5007, 0.3315, 0.0546], ["Ga", 0.6678, 0.6673, 0.0555], ["Ga", 0.835, 0.0004, 0.0547], ["Ga", 0.6653, 0.1661, 0.0538], ["Ga", 0.8328, 0.4996, 0.0534], ["Ga", 0.9993, 0.8322, 0.0531], ["Ga", 0.9997, 0.3327, 0.0547], ["N", 0.0, 0.5, 0.0676], ["N", 0.1667, 0.8333, 0.0676], ["N", 0.0, 0.0, 0.0676], ["N", 0.1667, 0.3333, 0.0676], ["N", 0.3333, 0.6667, 0.0676], ["N", 0.3333, 0.1667, 0.0676], ["N", 0.5, 0.5, 0.0676], ["N", 0.6667, 0.8333, 0.0676], ["N", 0.5, 0.0, 0.0676], ["N", 0.6667, 0.3333, 0.0676], ["N", 0.8333, 0.6667, 0.0676], ["N", 0.8333, 0.1667, 0.0676], ["Ga", 0.0, 0.5, 0.1084], ["Ga", 0.1667, 0.8333, 0.1084], ["Ga", 0.0, 0.0, 0.1084], ["Ga", 0.1667, 0.3333, 0.1084], ["Ga", 0.3333, 0.6667, 0.1084], ["Ga", 0.3333, 0.1667, 0.1084], ["Ga", 0.5, 0.5, 0.1084], ["Ga", 0.6667, 0.8333, 0.1084], ["Ga", 0.5, 0.0, 0.1084], ["Ga", 0.6667, 0.3333, 0.1084], ["Ga", 0.8333, 0.6667, 0.1084], ["Ga", 0.8333, 0.1667, 0.1084], ["N", 0.1667, 0.6667, 0.1218], ["N", 0.3333, 1.0, 0.1218], ["N", 0.1667, 0.1667, 0.1218], ["N", 0.3333, 0.5, 0.1218], ["N", 0.5, 0.8333, 0.1218], ["N", 0.5, 0.3333, 0.1218], ["N", 0.6667, 0.6667, 0.1218], ["N", 0.8333, 1.0, 0.1218], ["N", 0.6667, 0.1667, 0.1218], ["N", 0.8333, 0.5, 0.1218], ["N", 0.0, 0.8333, 0.1218], ["N", 1.0, 0.3333, 0.1218], ["Ga", 0.1667, 0.6667, 0.1626], ["Ga", 0.3333, 1.0, 0.1626], ["Ga", 0.1667, 0.1667, 0.1626], ["Ga", 0.3333, 0.5, 0.1626], ["Ga", 0.5, 0.8333, 0.1626], ["Ga", 0.5, 0.3333, 0.1626], ["Ga", 0.6667, 0.6667, 0.1626], ["Ga", 0.8333, 1.0, 0.1626], ["Ga", 0.6667, 0.1667, 0.1626], ["Ga", 0.8333, 0.5, 0.1626], ["Ga", 0.0, 0.8333, 0.1626], ["Ga", 1.0, 0.3333, 0.1626], ["N", 0.0, 0.5, 0.176], ["N", 0.1667, 0.8333, 0.176], ["N", 0.0, 0.0, 0.176], ["N", 0.1667, 0.3333, 0.176], ["N", 0.3333, 0.6667, 0.176], ["N", 0.3333, 0.1667, 0.176], ["N", 0.5, 0.5, 0.176], ["N", 0.6667, 0.8333, 0.176], ["N", 0.5, 0.0, 0.176], ["N", 0.6667, 0.3333, 0.176], ["N", 0.8333, 0.6667, 0.176], ["N", 0.8333, 0.1667, 0.176], ["Ga", 0.0, 0.5, 0.2168], ["Ga", 0.1667, 0.8333, 0.2168], ["Ga", 0.0, 0.0, 0.2168], ["Ga", 0.1667, 0.3333, 0.2168], ["Ga", 0.3333, 0.6667, 0.2168], ["Ga", 0.3333, 0.1667, 0.2168], ["Ga", 0.5, 0.5, 0.2168], ["Ga", 0.6667, 0.8333, 0.2168], ["Ga", 0.5, 0.0, 0.2168], ["Ga", 0.6667, 0.3333, 0.2168], ["Ga", 0.8333, 0.6667, 0.2168], ["Ga", 0.8333, 0.1667, 0.2168], ["N", 0.1667, 0.6667, 0.2302], ["N", 0.3333, 1.0, 0.2302], ["N", 0.1667, 0.1667, 0.2302], ["N", 0.3333, 0.5, 0.2302], ["N", 0.5, 0.8333, 0.2302], ["N", 0.5, 0.3333, 0.2302], ["N", 0.6667, 0.6667, 0.2302], ["N", 0.8333, 1.0, 0.2302], ["N", 0.6667, 0.1667, 0.2302], ["N", 0.8333, 0.5, 0.2302], ["N", 0.0, 0.8333, 0.2302], ["N", 1.0, 0.3333, 0.2302], ["H", 0.3333, 1.0, 0.2515], ["H", 0.1667, 0.1667, 0.2515], ["H", 0.3333, 0.5, 0.2515], ["H", 0.5, 0.8333, 0.2515], ["H", 0.6667, 0.6667, 0.2515], ["H", 0.6667, 0.1667, 0.2515], ["H", 0.8333, 0.5, 0.2515], ["H", 0.0, 0.8333, 0.2515], ["H", 1.0, 0.3333, 0.2515], ["O", 0.3246, 0.643, 0.7899], ["O", 0.6185, 0.9495, 0.7221], ["O", 0.1071, 0.0852, 0.8008], ["O", 0.668, 0.3279, 0.9599], ["Ga", 0.5656, 0.1157, 0.8643], ["Ga", 0.4333, 0.5652, 0.7821], ["Ga", 0.9958, 0.995, 0.834], ["O", 0.1306, 0.7821, 0.8835], ["Ga", 0.6196, 0.3792, 0.7445], ["Ga", 0.4765, 0.6571, 0.6442], ["Ga", 0.3595, 0.0799, 0.8172], ["O", 0.5509, 0.1661, 0.8268], ["Ga", 0.1891, 0.1939, 0.639], ["Ga", 0.2355, 0.2755, 0.8061], ["Ga", 0.6559, 0.2096, 0.7944], ["O", 0.9619, 0.2828, 0.9114], ["O", 0.6231, 0.7307, 0.8674], ["Ga", 0.4614, 0.6059, 0.8505], ["O", 0.9131, 0.1026, 0.8337], ["O", 0.888, 0.2303, 0.7171], ["Ga", 0.5612, 0.4035, 0.8171], ["O", 0.6323, 0.8021, 0.6225], ["O", 0.7882, 0.9902, 0.6693], ["Ga", 0.8395, 0.5321, 0.6396], ["Ga", 0.8811, 0.7252, 0.6926], ["Ga", 0.7313, 0.4836, 0.9384], ["Sr", 0.8116, 0.6661, 0.8729], ["O", 0.3968, 0.079, 0.8785], ["O", 0.346, 0.1914, 0.9636], ["O", 0.7025, 0.9164, 0.9158], ["Ga", 0.0424, 0.8589, 0.6374], ["O", 0.4326, 0.5603, 0.6768], ["O", 0.304, 0.6425, 0.85], ["Ga", 0.4439, 0.448, 0.9068], ["O", 0.2273, 0.9204, 0.8334], ["O", 0.2844, 0.8994, 0.7302], ["Ga", 0.3744, 0.6802, 0.9293], ["O", 0.6664, 0.0959, 0.7696], ["O", 0.1259, 0.4685, 0.6753], ["O", 0.0819, 0.76, 0.9579], ["Ga", 0.1607, 0.5976, 0.6491], ["Ga", 0.6703, 0.9709, 0.6397], ["Sr", 0.1214, 0.2861, 0.8753], ["O", 0.6087, 0.3452, 0.783], ["Ga", 0.2135, 0.9561, 0.7579], ["Ga", 0.3875, 0.9067, 0.6556], ["O", 0.6756, 0.2283, 0.8932], ["Ga", 0.2757, 0.2791, 0.7401], ["O", 0.5446, 0.3399, 0.6741], ["O", 0.6802, 0.8443, 0.9657], ["O", 0.7259, 0.4771, 0.8367], ["O", 0.0426, 0.8732, 0.6752], ["O", 0.011, 0.4658, 0.9632], ["Ga", 0.0677, 0.6076, 0.9367], ["O", 0.0708, 0.7888, 0.7753], ["O", 0.6076, 0.9841, 0.8556], ["O", 0.1565, 0.0858, 0.7455], ["O", 0.3523, 0.2102, 0.6234], ["O", 0.6803, 0.3907, 0.6223], ["Ga", 0.4763, 0.1989, 0.6978], ["Ga", 0.2057, 0.9756, 0.8779], ["Ga", 0.8786, 0.4543, 0.8327], ["O", 0.0098, 0.4948, 0.7542], ["Ga", 0.1962, 0.1672, 0.943], ["O", 0.4402, 0.3006, 0.7276], ["O", 0.1923, 0.8525, 0.6232], ["O", 0.8915, 0.5168, 0.9178], ["O", 0.5161, 0.8374, 0.6664], ["O", 0.5297, 0.0047, 0.9593], ["O", 0.7449, 0.7629, 0.7069], ["O", 0.8785, 0.7025, 0.6227], ["O", 0.5048, 0.5435, 0.8164], ["Ga", 0.6973, 0.7458, 0.936], ["O", 0.3806, 0.4527, 0.8718], ["O", 0.1982, 0.377, 0.7245], ["Ga", 0.7291, 0.7267, 0.7458], ["O", 0.3643, 0.0267, 0.6807], ["O", 0.8398, 0.3117, 0.8079], ["O", 0.3181, 0.6509, 0.6254], ["O", 0.1067, 0.0581, 0.8649], ["O", 0.7412, 0.6212, 0.9628], ["Ga", 0.5122, 0.3642, 0.6396], ["Sr", 0.9482, 0.233, 0.6654], ["Ga", 0.072, 0.7869, 0.8145], ["O", 0.1801, 0.01, 0.9184], ["Ga", 0.2497, 0.7152, 0.8806], ["O", 0.9976, 0.2182, 0.7702], ["O", 0.2755, 0.2963, 0.9152], ["O", 0.3118, 0.6922, 0.9629], ["Ga", 0.7146, 0.1341, 0.7322], ["O", 0.0486, 0.0191, 0.6237], ["O", 0.2267, 0.7575, 0.671], ["Ga", 0.0274, 0.8718, 0.9363], ["O", 0.5504, 0.6722, 0.7555], ["O", 0.4247, 0.805, 0.8995], ["O", 0.5012, 0.6156, 0.9287], ["Sr", 0.4749, 0.1524, 0.9268], ["O", 0.1391, 0.291, 0.9628], ["O", 0.0119, 0.7426, 0.7192], ["Ga", 0.0268, 0.3526, 0.7398], ["O", 0.1387, 0.312, 0.623], ["Ga", 0.1848, 0.8579, 0.6974], ["Ga", 0.2595, 0.425, 0.6858], ["Ga", 0.8594, 0.3547, 0.8956], ["O", 0.6133, 0.458, 0.9094], ["O", 0.509, 0.992, 0.626], ["O", 0.0321, 0.0057, 0.9613], ["Ga", 0.6828, 0.9973, 0.9473], ["O", 0.1424, 0.3711, 0.8196], ["O", 0.9321, 0.8071, 0.8305], ["O", 0.3262, 0.3725, 0.7744], ["O", 0.1935, 0.2391, 0.6754], ["O", 0.8325, 0.1528, 0.9637], ["Ga", 0.1967, 0.5683, 0.8176], ["O", 0.8016, 0.1392, 0.6237], ["O", 0.3643, 0.0322, 0.7811], ["Sr", 0.4507, 0.8612, 0.7596], ["O", 0.8395, 0.5644, 0.6756], ["O", 0.1901, 0.5914, 0.9126], ["O", 0.9549, 0.4253, 0.8634], ["Ga", 0.9511, 0.2324, 0.8076], ["O", 0.6293, 0.2409, 0.7229], ["O", 0.0492, 0.6057, 0.8189], ["O", 0.5003, 0.5124, 0.6239], ["O", 0.9965, 0.5197, 0.6263], ["O", 0.765, 0.5699, 0.7468], ["O", 0.8496, 0.8817, 0.7646], ["Ga", 0.6055, 0.8745, 0.8826], ["Ga", 0.6627, 0.871, 0.694], ["Ga", 0.9685, 0.6318, 0.75], ["O", 0.8596, 0.7788, 0.9184], ["Ga", 0.9985, 0.0479, 0.7669], ["Ga", 0.9914, 0.3006, 0.9479], ["O", 0.3747, 0.2574, 0.8233]]}, "definitions": "The barrier for holes is the channel's valence edge less the insulator's, and that for electrons is the insulator's conduction edge less the channel's. By our own rule, the glass's valence edge passes over one filled level for every 20 anions, which in oxides usually puts it 0.2 to 0.7 eV under the highest, and with nitrogen can put it further. Its conduction edge passes over up to as many empty levels that are spread over fewer than ten atoms.", "run_times": ["r²SCAN and HSE06 on the channel's crystal (4 atoms): 11 s on 16 vCPUs (Intel Xeon).", "melt, quench and vibrations of the glass with PET-MAD, 6 runs (120 atoms): 3,302 to 3,759 s each on 4 vCPUs (AMD EPYC).", "r²SCAN relaxation of the glass in the DFT code, 6 runs (120 atoms): 122 to 417 s each on 16 vCPUs (AMD EPYC, Intel Xeon).", "levels of the glass in the DFT code, once with HSE06 and twice with dielectric-dependent PBE0, 6 runs (120 atoms): 398 to 7,417 s each on 16 vCPUs (AMD EPYC, Intel Xeon).", "melt and quench of the insulator on the channel with PET-MAD, 10 runs (302 atoms): 1,007 to 2,652 s each on 16 vCPUs (AMD EPYC, Intel Xeon).", "r²SCAN relaxation of the stack in the DFT code, 10 runs (392 atoms): 296 to 719 s each on 16 vCPUs (AMD EPYC, Intel Xeon)."]}